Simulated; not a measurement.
{"formula": "La5As4Se", "space_group": "Immm", "property": "relaxed structure and formation energy", "method": {"name": "r²SCAN+rVV10", "program": "dft", "known_error": "On compounds with a large volume per atom in our tests, it missed measured formation enthalpies by 0.06 eV per atom and volumes by 1.7% on average. Its competing phases and elements may have used one too. Put on one zero, their energies agreed within 0.13 meV per atom in nine of ten, but about one magnetic run in fifty ended in another state."}, "notes": ["A learned potential took the relaxation's first steps, and DFT finished it. No distortion of lower symmetry was looked for, except any that an order of spins or orbitals brings, so the crystal may be unstable against one.", "The hull is built from a list of measured and predicted phases of these elements, in the same method. Most of those were relaxed by a learned potential and then loosely by DFT, which in a few left the potential's cell as it was.", "The states at the Fermi level are averaged over about 0.1 eV.", "A label such as La1 counts that element's sites, in the structure's order.", "The formation energy is relative to double hcp La, grey As and trigonal Se."], "structure": {"cell": {"a": 4.354, "b": 6.151, "c": 21.77}, "sites": [["La", "2a", 0, 0, 0], ["La", "4i", 0, 0, 0.1999], ["La", "4i", 0, 0, 0.3965], ["As", "4j", 0.5, 0, 0.0987], ["As", "4j", 0.5, 0, 0.3005], ["Se", "2d", 0.5, 0, 0.5]], "relaxed_in": "r²SCAN+rVV10", "before_relaxation": {"source": "a calculated one from the Alexandria database", "space_group": "Immm", "cell": {"a": 4.366, "b": 6.167, "c": 21.834}, "sites": [["La", "2a", 0, 0, 0], ["La", "4i", 0, 0, 0.2], ["La", "4i", 0, 0, 0.3966], ["As", "4j", 0.5, 0, 0.0988], ["As", "4j", 0.5, 0, 0.3005], ["Se", "2d", 0.5, 0, 0.5]]}}, "values": {"formation_energy_eV_per_atom": -1.964, "energy_above_hull_meV_per_atom": 4, "cohesive_energy_eV_per_atom": 5.57, "band_gap_eV": 0.0, "states_at_fermi_level_per_eV_per_atom": 0.23, "unenhanced_sommerfeld_coefficient_mJ_per_K2_per_mol_of_atoms": 0.55, "density_g_per_cm3": 6.11, "volume_Å3_per_atom": 29.15, "magnetic_order": "none", "dimensions_of_bonding": 3, "is_polar": false, "nearest_neighbours_Å": {"La–As": 3.02, "La–Se": 3.08}, "neighbours": {"La1": "4 As at 3.06 Å and 2 Se at 3.08 Å [LaAs₄Se₂ octahedron]", "La2": "6 As (2 at 3.08, 2 at 3.09 and 2 at 3.10 Å) [LaAs₆ octahedron]", "La3": "4 As (2 at 3.02 and 2 at 3.08 Å) and 2 Se at 3.13 Å [LaAs₄Se₂ octahedron]", "As1": "6 La (2 at 3.06, 2 at 3.08 and 2 at 3.10 Å)", "As2": "6 La (2 at 3.02, 2 at 3.08 and 2 at 3.09 Å)", "Se": "6 La (2 at 3.08 and 4 at 3.13 Å)"}, "lowest_mixture_of_other_formulas": [{"formula": "La6As5Se", "space_group": "C2/m", "share_of_atoms": 0.8, "formation_energy_eV_per_atom": -1.95, "structure_is_from": "Alexandria"}, {"formula": "La3As2Se", "space_group": "Immm", "share_of_atoms": 0.2, "formation_energy_eV_per_atom": -2.037, "structure_is_from": "Alexandria"}], "energy_above_that_mixture_meV_per_atom": 4}, "notes_on_the_results": {"notes": ["Through their 4 As and 2 Se, La1 and La3 each share edges with 12 La, and corners with 6 La (La–Se/As–La 176 to 180°). Through its 6 As, La2 shares edges with 12 La, and corners with 6 La (La–As–La 179 to 180°).", "Another structure of this formula, one built by analogy with a form of Tm₅As₄Se, in space group C2/m, lies 3 meV per atom below the crystal, which counts as a tie, and has nearly the same volume.", "The relaxed crystal is itself among the listed phases, one from Alexandria.", "No lower state came from starting with parallel spins."]}, "run_times": {"relaxation_and_ground_state": ["The learned potential PET-MAD, first guess at the structure, which DFT may not use (10 atoms): 7 s on 4 vCPUs (AMD EPYC).", "r²SCAN+rVV10 single point, 5 runs (10 atoms): from 10 s (120 k-points, light settings) to 25 s (336 k-points) on 4 vCPUs, summing to 88 s.", "r²SCAN+rVV10 relaxation (10 atoms, 200 k-points, 4 steps): 10 s on 16 vCPUs (AMD EPYC).", "r²SCAN+rVV10 single point with band energies (10 atoms, 160 k-points, bands at 156 k-points): 72 s on 4 vCPUs (Intel Xeon Platinum 8488C).", "Together these used 14 vCPU-minutes."]}}